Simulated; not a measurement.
{"formula": "InAl3N4", "space_group": "Cm", "property": "surface energy and band edges", "of": {"face": "(1 0 -1)", "terminations": ["N, with 2 Al at 0.15 Å, N at 0.28 Å and InAlN2 at 1.08 Å beneath it as cut", "InAlN2, with N at 0.80 Å beneath it as cut"]}, "method": {"name": "r²SCAN on a slab, with HSE06 for the band edges that are marked so", "program": "dft", "known_error": "In our tests on ten faces, ionisation energies were on average 0.4 eV off in HSE06 and 0.8 in r²SCAN, and up to 1.1 and 1.7 too low (MgO), and seven faces' affinities 0.3 and 0.4 eV off on average, and up to 0.9 and 1.2; the surface energy is untested."}, "notes": ["The band edges are the crystal's own, and leave out the face's states in the gap, which either side may hold.", "The cut breaks 9.0 Al–N (1.85 to 1.98 Å) and 3.0 In–N (2.11 Å) bonds per nm², for the two new faces together.", "The slab's two sides differ, so its energy and stress are their means, and any pair of numbers is in the order of the terminations.", "The slab is bare and stoichiometric. A learned potential (PET-OMat) chose its cut and starting positions, from which r²SCAN relaxed it, with its middle held. A reconstruction may have been missed.", "The remaining notes are on the crystal's structure and ground state.", "The gap in r²SCAN is typically 20 to 30% too narrow, by our tests."], "caution": "Some of these results are doubtful; see the notes after them.", "values": {"mean_surface_energy_J_per_m2": 1.89, "ionisation_energy_eV": [6.24, 5.03], "electron_affinity_eV": [3.49, 2.28], "ionisation_energy_hse06_eV": [6.74, 5.41], "electron_affinity_hse06_eV": [3.23, 1.9], "filled_surface_states_above_valence_top_eV": 0.89, "empty_surface_states_below_conduction_bottom_eV": 1.13, "mean_tensile_surface_stress_averaged_over_directions_N_per_m": -0.9, "outer_atoms_move_out_from_slab_middle_A": [{"N": 0.08}, {"In": -0.03, "N": {"least": -0.32, "greatest": -0.08}, "Al": -0.27}]}, "structure": {"cell": {"a": 11.774, "b": 3.202, "c": 5.575, "beta": 117.84}, "sites": [["In", "2a", 0, 0, 0], ["Al", "2a", 0.2443, 0, 0.5813], ["Al", "2a", 0.4968, 0, 0.5036], ["Al", "2a", 0.7546, 0, 0.0932], ["N", "2a", 0.2037, 0, 0.2049], ["N", "2a", 0.4232, 0, 0.734], ["N", "2a", 0.6861, 0, 0.6944], ["N", "2a", 0.9375, 0, 0.2983]], "relaxed_in": "r²SCAN", "starting_structure": "an ordered model of a disordered alloy, made by putting other elements into a structure from the Materials Project or the Crystallography Open Database and relaxing it with the learned potential PET-OMat", "slab": {"atoms": 48, "thickness_A": 16.7, "surface_cell": {"a": 3.2, "b": 10.41, "gamma": 90.0}}}, "ground_state": {"method": "r²SCAN", "program": "dft", "energy_above_hull_meV_per_atom": 85, "magnetic_order": "none"}, "notes_on_the_results": {"notes": ["The slab has a gap of at most 0.8 eV, because its faces have states of their own or charge passes between them. Moments or a larger reconstruction could widen the gap and lower the energy."]}, "run_times": {"this_property": ["The learned potential PET-OMat, first guess at the structure, which DFT may not use (8 atoms): 11 s on 4 vCPUs (AMD EPYC).", "The learned potential PET-OMat, screening and relaxations of candidate slabs, 4 runs (at most 128 atoms): from 52 s (1 face) to 4.5 min (14 faces) on 16 vCPUs, summing to 7.6 min.", "r²SCAN relaxation in a fixed cell, 7 runs (cell with vacuum): from 9 s (24 atoms, 15 k-points, 5 steps) to 72 s (40 atoms, 72 k-points, 5 steps) on 16 vCPUs (AMD EPYC), summing to 3.4 min.", "r²SCAN single point, 17 runs: from 13 s (24 atoms, 28 k-points, cell with vacuum) to 1.7 min (40 atoms, 153 k-points, cell with vacuum) on 16 vCPUs (AMD EPYC), summing to 10 min.", "r²SCAN single point, 6 runs: from 8 s (8 atoms, 126 k-points) to 17 s (32 atoms, 10 k-points, cell with vacuum) on 4 vCPUs (AMD EPYC), summing to 67 s.", "r²SCAN single point with band energies, 2 runs (cell with vacuum): 28 s (48 atoms, 27 k-points, bands at 23 k-points) and 73 s (88 atoms, 8 k-points, bands at 22 k-points) on 16 vCPUs (AMD EPYC).", "r²SCAN single point with band energies, 2 runs (8 atoms, bands at 1 k-point): 6 s (80 k-points) and 7 s (108 k-points) on 4 vCPUs (AMD EPYC).", "HSE06 single point with band energies (8 atoms, 108 k-points, bands at 1 k-point): 12 s on 16 vCPUs (Intel Xeon).", "HSE06 single point, 3 runs (cell with vacuum): from 2.8 min (32 atoms, 10 k-points) to 11 min (56 atoms, 6 k-points) on 16 vCPUs (AMD EPYC), summing to 19 min.", "Together these used 11 vCPU-hours.", "These runs were for 5 cuts of its faces together."]}}